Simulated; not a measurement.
{"material": "amorphous Ni₆₆Hf₂₈Si₆", "family": "amorphous metals", "design": {"base": "Ni", "second": "Si", "second_percent": 6, "third": "Hf", "third_percent": 28, "fourth": null, "fourth_percent": 0}, "nominal_atomic_percent": {"Hf": 28.0, "Ni": 66.0, "Si": 6.0}, "method": "One cell of this glass, which learned potentials quenched from the melt and DFT then relaxed. One cell's values scatter about the glass's. So fast a quench leaves more disorder than a real glass has, and the composition may really crystallise or unmix. VASP then calculated the cells in r²SCAN at one k-point, without spin. A cell counts as relaxed if no force is over 0.15 eV/Å. For the moduli, our DFT code relaxed the atoms of this cell further, to a tolerance of 0.01 eV/Å, in r²SCAN at one k-point, at VASP's volume and with spin treated as in VASP. No atom moved by more than 0.15 Å. Our DFT code then relaxed the atoms again under each of six strains, at ±1%. A cell gives no moduli if an atom then moves by over 0.15 Å. One k-point is coarse for a metal, so a finer mesh could move the moduli either way. The moduli are Voigt's averages, an upper bound. Neighbours are counted within the mean of their solid-angle shells, and their means are over the atoms. The mean bond length averages each kind of bond's median. The formation energy is from the elements' crystals and molecules, whose runs had their own cutoff and k-meshes, with no correction.", "check_against_measurements": {"summary": "Against measurements on amorphous metals, this method's mean error, and its root-mean-square error in a change, were: density 3% high and 9% (31 cases); Young's modulus 9% low and 17% (58 cases, and 2 with no value). Over amorphous materials of all sorts, they were 1% high and 2% for 50 bond lengths, and 1% high and 13% for 53 coordination numbers. No formation energy or thermal conductivity was compared. Magnetisations were compared almost only for alloys rich in Fe, Co and Ni. The spins start parallel, so a dilute alloy can keep a moment here and really be no ferromagnet, as Co₄₅Y₅₅ did, with 0.12 T. Moduli for which DFT relaxed the atoms under strain, as here, weren't compared with measurements. In those that were, a learned potential proposed how the atoms shift, which relaxes them less fully, and so gives stiffer values. So this record's method is probably further below measured moduli, on average, than that comparison shows.", "properties": {"density": {"bar": "missed, with an error in a change of 9%, against a bar of 5.5% and 80% for predicting no change", "least_change_taken_as_resolved": "10%"}, "Young's modulus": {"bar": "unchecked", "least_change_taken_as_resolved": "22%"}}}, "known_limit": "The mean bond length averages each kind of bond's median length, by their numbers. So it isn't a true mean, and can't show a tail of long bonds.", "atoms_in_the_cell": {"Hf": 28, "Ni": 66, "Si": 6}, "density_g_per_cm3": 11.165, "youngs_modulus_gpa": 111.365, "mean_coordination": 11.96, "mean_bond_length_angstrom": 2.657, "formation_energy_ev_per_atom": -0.411, "bulk_modulus_gpa": 179.381, "shear_modulus_gpa": 39.872, "failures": [], "structure_from_the_learned_potential": {"cubic_cell_side_angstrom": 11.012, "positions_angstrom": {"Hf": [[6.14, 0.487, 6.819], [10.43, 5.699, 3.834], [10.076, 9.216, 8.025], [5.821, 3.529, 6.67], [1.779, 5.41, 1.784], [0.566, 9.846, 2.175], [9.692, 3.612, 6.47], [5.108, 5.478, 4.371], [8.39, 7.105, 1.636], [1.361, 2.087, 6.332], [10.331, 1.741, 9.133], [7.237, 9.223, 4.074], [5.068, 5.322, 9.291], [3.131, 7.929, 5.412], [2.497, 1.815, 9.352], [1.376, 5.298, 6.414], [4.483, 8.968, 10.929], [3.817, 1.206, 4.482], [8.383, 2.887, 3.278], [0.374, 10.093, 5.296], [2.695, 2.352, 1.415], [7.113, 1.273, 10.353], [6.593, 6.964, 6.497], [1.38, 8.128, 10.078], [9.548, 4.698, 9.441], [7.766, 9.027, 10.183], [4.924, 4.812, 1.416], [5.451, 0.705, 1.975]], "Ni": [[7.614, 4.606, 5.187], [8.319, 0.058, 8.49], [4.767, 2.876, 10.857], [7.946, 2.463, 8.059], [2.521, 5.682, 4.271], [5.289, 2.135, 8.735], [7.959, 1.994, 5.603], [1.046, 0.026, 7.688], [8.913, 8.343, 5.878], [3.44, 3.733, 3.256], [3.44, 3.673, 5.582], [0.533, 3.371, 10.975], [8.524, 7.223, 8.23], [5.881, 7.085, 0.487], [9.413, 0.234, 10.99], [5.957, 7.765, 8.965], [0.454, 10.538, 9.858], [9.216, 2.676, 0.551], [3.559, 7.618, 8.552], [3.069, 10.16, 8.855], [10.05, 4.998, 1.17], [7.993, 6.735, 4.283], [3.357, 6.575, 10.976], [4.655, 9.245, 2.889], [5.785, 3.038, 3.87], [3.298, 3.827, 7.961], [1.304, 1.13, 3.411], [0.749, 5.688, 10.449], [6.573, 0.677, 4.233], [0.194, 7.534, 5.76], [5.726, 10.424, 9.108], [4.332, 0.546, 10.662], [1.193, 3.667, 4.346], [1.304, 7.667, 3.523], [0.035, 7.23, 1.449], [6.059, 7.287, 2.859], [3.117, 10.915, 2.029], [9.804, 7.04, 10.298], [6.658, 9.342, 1.49], [0.066, 3.186, 2.369], [0.839, 3.866, 8.533], [10.415, 1.977, 4.548], [7.48, 6.175, 10.054], [6.691, 2.892, 1.362], [7.166, 9.21, 7.445], [2.548, 9.929, 3.989], [2.476, 8.529, 1.433], [9.303, 10.955, 3.822], [9.377, 6.038, 6.297], [7.878, 0.731, 1.821], [4.124, 5.841, 6.782], [9.879, 8.355, 3.612], [10.141, 9.08, 0.16], [2.778, 4.211, 10.512], [0.077, 6.651, 8.158], [3.762, 1.628, 7.015], [8.371, 10.619, 5.969], [6.956, 3.736, 9.829], [9.939, 1.004, 6.752], [0.68, 1.111, 0.601], [3.755, 6.972, 2.552], [7.216, 5.053, 2.785], [1.581, 8.674, 7.425], [7.617, 4.94, 7.775], [2.935, 10.471, 6.386], [4.993, 9.78, 5.227]], "Si": [[8.87, 9.752, 1.89], [4.731, 9.149, 7.428], [7.862, 4.614, 0.668], [2.34, 5.775, 8.88], [10.141, 1.174, 2.159], [2.299, 10.59, 0.029]]}}, "structure_relaxed_by_dft": {"cubic_cell_side_angstrom": 11.037, "positions_angstrom": {"Hf": [[6.153, 0.446, 6.863], [10.411, 5.661, 3.838], [10.109, 9.307, 8.062], [5.861, 3.474, 6.604], [1.801, 5.471, 1.807], [0.555, 9.848, 2.18], [9.714, 3.6, 6.505], [5.229, 5.532, 4.337], [8.443, 7.224, 1.715], [1.382, 2.155, 6.343], [10.331, 1.726, 9.137], [7.321, 9.248, 4.114], [5.076, 5.214, 9.26], [3.131, 7.928, 5.449], [2.498, 1.802, 9.396], [1.4, 5.352, 6.38], [4.528, 9.024, 0.171], [3.824, 1.092, 4.532], [8.419, 2.906, 3.266], [0.404, 10.149, 5.302], [2.594, 2.409, 1.458], [7.076, 1.22, 10.387], [6.62, 6.955, 6.652], [1.377, 8.091, 10.139], [9.565, 4.725, 9.455], [7.759, 8.984, 10.208], [4.89, 4.793, 1.406], [5.412, 0.945, 1.986]], "Ni": [[7.691, 4.612, 5.185], [8.327, 0.025, 8.548], [4.762, 2.87, 10.893], [7.951, 2.421, 8.045], [2.699, 5.653, 4.284], [5.274, 2.166, 8.732], [7.971, 1.953, 5.582], [1.063, 0.078, 7.665], [8.953, 8.343, 5.957], [3.562, 3.664, 3.262], [3.479, 3.657, 5.578], [0.477, 3.353, 10.998], [8.691, 7.244, 8.249], [5.955, 7.054, 0.549], [9.427, 0.242, 10.994], [5.72, 7.833, 9.111], [0.489, 10.535, 9.829], [9.173, 2.726, 0.496], [3.449, 7.533, 8.38], [3.007, 10.099, 8.897], [9.999, 5.028, 1.18], [8.012, 6.761, 4.345], [3.433, 6.586, 10.929], [4.75, 9.49, 2.948], [5.867, 3.081, 3.869], [3.262, 3.807, 7.952], [1.256, 1.11, 3.383], [0.739, 5.657, 10.512], [6.524, 0.633, 4.243], [0.204, 7.558, 5.79], [5.65, 10.421, 9.177], [4.312, 0.538, 10.71], [1.288, 3.667, 4.272], [1.326, 7.609, 3.573], [0.025, 7.251, 1.494], [6.094, 7.441, 2.876], [3.098, 10.981, 1.984], [9.762, 6.986, 10.452], [6.716, 9.598, 1.479], [0.03, 3.236, 2.351], [0.819, 3.877, 8.536], [10.451, 2.07, 4.548], [7.385, 6.238, 9.884], [6.781, 2.977, 1.301], [7.155, 9.198, 7.559], [2.545, 9.886, 3.935], [2.437, 8.503, 1.481], [9.35, 0.015, 3.856], [9.452, 6.038, 6.341], [7.883, 0.797, 1.84], [4.162, 5.766, 6.698], [9.913, 8.399, 3.675], [10.166, 9.114, 0.131], [2.755, 4.185, 10.552], [0.114, 6.635, 8.219], [3.763, 1.62, 7.033], [8.383, 10.605, 6.03], [7.03, 3.679, 9.84], [9.968, 0.998, 6.728], [0.715, 1.057, 0.575], [3.843, 7.018, 2.466], [7.314, 5.115, 2.739], [1.514, 8.713, 7.445], [7.654, 4.918, 7.742], [2.956, 10.451, 6.408], [5.057, 9.732, 5.299]], "Si": [[8.917, 9.861, 1.901], [4.699, 9.17, 7.477], [7.785, 4.821, 0.565], [2.319, 5.712, 8.927], [10.168, 1.192, 2.102], [2.303, 10.54, 0.013]]}}, "run_times": ["tight r²SCAN relaxation in our DFT code, 6 runs (100 atoms): 37 to 173 s each on 16 vCPUs (AMD EPYC, Intel Xeon).", "r²SCAN relaxations in our DFT code at a strain of each sign, 22 runs (100 atoms): 72 to 259 s each on 16 vCPUs (AMD EPYC, Intel Xeon)."]}